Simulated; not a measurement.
{"material": "amorphous Ge₃₈As₂₃Te₃₉", "nominal_atomic_percent": {"As": 23.0, "Ge": 38.0, "Te": 39.0}, "how_its_cells_were_made": "A learned potential (a NEP) cooled 6 melts of about 100 atoms (starting temperature 1200 K) at 0.7 K/ps, under 0.3 GPa, and another, PET-MAD, annealed them. VASP, in r²SCAN+rVV10 without spin, then relaxed each glass's atoms and volume at 0 K. The melts were cooled under a load, which was chosen to bring six trial glasses near their measured densities. So fast a quench leaves more disorder than a real glass has, and the composition may really crystallise or unmix.", "cell": "Number 6 of 6. One cell's values scatter about the glass's.", "atoms_in_the_cell": {"As": 24, "Ge": 39, "Te": 40}, "structure": {"method": "A learned potential's quench, last relaxed in r²SCAN+rVV10 by our DFT code.", "cubic_cell_side_angstrom": 14.445, "positions_angstrom": {"As": [[7.15, 7.6, 2.88], [3.95, 7.55, 4.8], [5.91, 0.34, 12.92], [0.56, 9.41, 13.33], [3.75, 4.74, 13.37], [8.56, 3.9, 4.68], [3.6, 9.66, 2.44], [14.26, 8.23, 0.9], [2.33, 4.05, 6.22], [14.19, 0.16, 9.14], [5.93, 4.77, 6.99], [9.86, 1.53, 13.0], [5.09, 6.18, 3.02], [1.77, 3.98, 12.07], [7.71, 4.38, 12.35], [3.66, 1.95, 6.31], [1.91, 1.26, 9.02], [6.67, 14.43, 10.61], [2.55, 1.7, 11.4], [9.03, 5.03, 0.91], [1.64, 7.13, 4.01], [5.66, 11.06, 9.14], [7.99, 7.25, 0.49], [9.88, 13.58, 13.35]], "Ge": [[10.47, 7.84, 0.72], [1.05, 2.08, 1.67], [12.65, 5.77, 4.07], [7.26, 0.4, 4.82], [0.72, 4.72, 4.23], [3.39, 6.85, 9.08], [2.16, 11.14, 3.76], [3.86, 6.01, 6.75], [6.06, 4.42, 4.57], [0.19, 12.33, 10.23], [0.98, 3.49, 8.26], [3.97, 10.22, 10.85], [8.82, 5.84, 3.26], [1.31, 11.77, 13.9], [11.17, 7.54, 12.73], [7.5, 13.15, 13.85], [0.46, 8.55, 5.64], [8.89, 10.6, 4.84], [2.46, 4.68, 9.83], [1.8, 0.49, 5.36], [4.86, 8.85, 12.82], [12.9, 3.76, 8.39], [11.1, 4.11, 5.32], [12.55, 8.76, 9.85], [7.51, 2.15, 13.46], [8.83, 1.16, 10.8], [7.67, 12.06, 10.41], [5.5, 13.09, 5.8], [8.41, 1.98, 3.11], [10.26, 13.45, 1.45], [6.44, 9.26, 7.32], [11.31, 7.94, 6.91], [10.39, 12.06, 10.7], [2.18, 7.77, 1.65], [14.09, 5.07, 13.99], [5.43, 4.8, 11.58], [13.24, 10.07, 2.23], [0.72, 0.85, 12.88], [8.28, 13.52, 7.7]], "Te": [[0.24, 12.23, 2.04], [2.01, 9.01, 9.47], [7.57, 1.63, 7.14], [9.6, 13.17, 5.35], [10.79, 1.69, 2.22], [4.22, 13.01, 8.17], [4.82, 2.14, 3.95], [6.07, 10.64, 4.97], [12.86, 2.33, 10.63], [2.53, 0.4, 0.38], [3.0, 12.51, 11.56], [9.89, 8.29, 10.57], [14.29, 1.44, 3.86], [12.1, 2.03, 6.54], [10.64, 7.6, 4.17], [6.79, 3.2, 1.31], [12.33, 11.29, 8.77], [7.73, 6.7, 6.84], [10.81, 10.59, 1.4], [2.62, 7.09, 13.08], [13.48, 2.35, 14.37], [7.65, 13.02, 1.98], [10.42, 5.44, 7.59], [3.55, 13.44, 3.88], [11.9, 5.38, 1.42], [14.05, 6.74, 7.25], [7.3, 10.78, 12.76], [4.68, 3.19, 9.67], [12.4, 5.36, 11.89], [0.23, 13.38, 6.76], [13.48, 13.25, 12.51], [5.7, 7.14, 10.35], [10.45, 14.36, 9.19], [2.17, 4.39, 1.95], [3.87, 10.98, 0.23], [9.06, 9.94, 7.49], [12.9, 10.1, 4.87], [8.53, 3.62, 9.99], [2.18, 10.36, 6.4], [12.6, 9.83, 12.42]]}}, "density": {"method": "The volume that VASP's r²SCAN+rVV10 gave after the learned potential's quench.", "known_error": "It was about 4% under the measured density in 32 chalcogenide glasses and films.", "g_per_cm3": 5.36}, "thermal_conductivity": {"method": "Calculated by the harmonic theory of Allen and Feldman, in r²SCAN+rVV10 without spin, by our plane-wave PAW DFT code. That relaxed the cell's atoms again at its volume, to 0.003 eV/Å, and found its force constants by perturbation theory, at 300 eV and Γ. They were interpolated to 4×4×4 wavevectors. The long-ranged forces of the Born charges are left out in this cell, where the filled and empty levels at that k-point, which may be a defect's, lie within 0.5 eV, and the levels there are smeared by 0.05 eV. A mode's diffusivity sums its couplings to the others by the heat flux, and we gave that sum's delta function a Gaussian's standard deviation of 0.35 meV, which is four spacings of the lower half of the modes. The modes have Bose–Einstein statistics, and the structure is frozen at every temperature. Anharmonicity, the long free paths of sound waves, any electrons' heat and a film's interfaces are left out.", "known_error": "It usually reads low, and it failed its check on changes. For about 35 chalcogenide glasses and films at room temperature, it gave a median of about 0.75 of the measured value, and 0.6 to 1.15 for eight in ten. Most bulk selenides read about 0.7, as did Ge₂Sb₂Te₅, the best-measured film, while one laboratory's films and two Te-rich glasses mostly read high. It followed the changes among bulk Ge–Ga–Se glasses, but among like tellurides it did worse than assuming none. Other temperatures are unchecked, and many such glasses soften or crystallise below 600 K.", "at_300_k_w_per_m_k": 0.165, "along_x_y_and_z_at_300_k_w_per_m_k": [0.151, 0.172, 0.172], "by_temperature_w_per_m_k": {"100 K": 0.152, "150 K": 0.16, "200 K": 0.163, "250 K": 0.164, "300 K": 0.165, "400 K": 0.166, "500 K": 0.166, "600 K": 0.166}}, "run_times": ["r²SCAN+rVV10 relaxation, perturbation theory and Allen–Feldman sums in our DFT code (103 atoms): 1,156 s on 16 vCPUs (AMD EPYC)."]}